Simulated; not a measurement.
{"formula": "SrHfV2O8", "space_group": "C2/m", "property": "electronic permittivity and Born charges", "method": {"name": "HSE06 perturbation theory, with the ions held, on the structure from r²SCAN", "program": "dft", "known_error": "In our tests of HSE06 on 19 crystals without moments, the electronic permittivity was typically 2% from the measured one, and at worst 35% too low."}, "notes": ["The indices and the reflectance, at normal incidence, hold well below the gap and above the vibrations, and the polarisability is by Clausius and Mossotti's relation. A single permittivity is a mean over directions, and the single index and the reflectance follow from the mean electronic permittivity. The principal indices are listed lowest first, and the birefringence is their spread.", "Tensors have x along a and y in the plane of a and b, and a Born tensor is that of the atom at its site's listed position, with a row for each direction of the field. An element's sites are numbered in the structure's order.", "The structure's stability wasn't tested in HSE06.", "The values leave out spin–orbit coupling.", "The remaining notes are on the crystal's structure and ground state.", "In our tests on thirteen oxides of pentavalent V, the gap in r²SCAN was from 13% narrower than the measured one to 30% wider, and more often wider."], "structure": {"cell": {"a": 8.736, "b": 5.731, "c": 7.344, "beta": 91.18}, "sites": [["Sr", "2a", 0, 0, 0], ["Hf", "2c", 0, 0, 0.5], ["V", "4i", 0.366, 0, 0.7265], ["O", "4i", 0.2307, 0, 0.5578], ["O", "4i", 0.2875, 0, 0.9281], ["O", "8j", 0.025, 0.2449, 0.293]], "relaxed_in": "r²SCAN", "starting_structure": "a calculated one, made by putting other elements into a structure from the Materials Project or the Crystallography Open Database and relaxing it with the learned potential PET-OMat"}, "values": {"electronic_permittivity": 3.41, "refractive_index": 1.85, "principal_refractive_indices": [1.813, 1.84, 1.888], "birefringence": 0.076, "reflectance_below_the_gap": 0.089, "electronic_polarisability_Å3_per_formula_unit": 19.6, "electronic_permittivity_tensor": [[3.38, 0, 0.01], [0, 3.57, 0], [0.01, 0, 3.29]], "born_charges_e": [{"site": "Sr", "mean": 2.69, "tensor": [[2.52, 0, 0.46], [0, 2.5, 0], [-0.44, 0, 3.06]]}, {"site": "Hf", "mean": 6.11, "tensor": [[6.51, 0, -1.67], [0, 6.67, 0], [1.36, 0, 5.14]]}, {"site": "V", "mean": 4.02, "tensor": [[3.89, 0, 0.54], [0, 4.43, 0], [-0.2, 0, 3.73]]}, {"site": "O1", "mean": -2.15, "tensor": [[-3.73, 0, -1.59], [0, -0.89, 0], [-1.74, 0, -1.84]]}, {"site": "O2", "mean": -1.57, "tensor": [[-1.36, 0, 0.63], [0, -0.75, 0], [1.13, 0, -2.62]]}, {"site": "O3", "mean": -2.34, "tensor": [[-1.65, -1.51, 0.51], [-1.33, -3.69, 0.92], [0.18, 0.66, -1.69]]}]}, "ground_state": {"method": "r²SCAN", "program": "dft", "energy_above_hull_meV_per_atom": 1, "magnetic_order": "none"}, "run_times": {"this_property": ["HSE06 single point (12 atoms, 18 k-points): 11 s on 16 vCPUs (AMD EPYC).", "HSE06 DFPT permittivity and Born charges with their ground state (12 atoms, 18 k-points, further k-points of its own for the field's response): 44 s on 16 vCPUs (AMD EPYC).", "Together these used 15 vCPU-minutes."]}}